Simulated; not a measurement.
{"material": "amorphous SiO₂/largely crystalline HfO₂ with an oxide layer of 75% Ga and 25% Sn", "family": "dipole layers between amorphous silica and largely crystalline hafnia", "design": {"dopant": "Ga", "codopant": "Sn", "share": 25}, "added_cations_1e14_per_cm2": {"Ga": 5.44, "Sn": 1.81}, "method": "Learned potentials made this structure. NEP89 quenched the two films, and PET-MAD relaxed them, and then, with every mass set to 25 u, melted the middle of the stack at 5000 K, held it at 3200 K for 4.5 ps, cooled it to 1400 K in 9 ps and then to 100 K, and relaxed it. r²SCAN at 500 eV (PAW, Γ point, dipole correction) then relaxed it for up to 12 steps, towards 0.12 eV/Å. Atoms tagged 0 stayed where the potentials put them, and those tagged 2 moved as one body. The undoped stacks' and crystalline oxides' values were calculated beforehand in the DFT code, with the same PAW files. A threshold shift is the vacuum step of a blank, which is the same stack with a layer of HfO₂, less this stack's.", "check_against_measurements": "This method missed its check: for six elements, differences between mean shifts were 0.32 V off, where 0.25 was allowed and predicting no change gives 0.44. That supports a large change's direction, and not its size. The other quantities are unchecked. No measured shift was compared for Ga. No measured shift was compared for Sn.", "limits": "There is no silicon channel, gate metal or fixed charge, and the layer was put at the interface by hand. The potentials have no explicit long-range electrostatics. PET-MAD's energies favour large dipoles more than r²SCAN's do, so it probably exaggerates differences between layers. The slab's free faces can set its gap. The melt's height is fixed by an assumed volume for each oxide, which the added thickness mostly repeats.", "note": "This is one small glass. Its step scatters from glass to glass by 0.6 to 1.2 V, depending on the layer, so only the mean of many is a prediction. A state's shares are as the DFT code divides it among the atoms, and another division would give other shares.", "zero_of_the_shifts": "The blank only adds HfO₂ to HfO₂, which should shift nothing, yet its vacuum step lies 0.26 ± 0.05 V from that of the stack with no layer, for an unknown cause. So the zero of these shifts is unsure by about that much, and those from the blank were mostly more negative than the measured ones.", "threshold_shift_of_all_cells_V": {"mean": 0.078, "standard_error": 0.067, "cells": 119, "mean_from_the_stack_with_no_layer": 0.344}, "left_out_of_the_mean_because": "the gap was under 0.2 eV", "r2SCAN": {"vacuum_step_hafnia_less_silica_eV": -1.148, "slab_gap_eV": 0.007, "highest_filled_state_shares": {"O": 0.75, "Si": 0.02, "Hf": 0.01, "Sn": 0.21, "Ga": 0.01}, "lowest_empty_state_shares": {"O": 0.93, "Si": 0.01, "Hf": 0.02, "Sn": 0.03, "Ga": 0.01}, "threshold_shift_V": -0.757, "largest_force_left_eV_per_angstrom": 0.101, "dopants": {"Ga": {"effective_coordination_number": 4.07, "oxygen_bond_angstrom": 1.862, "share_of_its_oxygens_on_Si": 0.5, "share_of_its_oxygens_on_Hf": 0.55}, "Sn": {"effective_coordination_number": 4.79, "oxygen_bond_angstrom": 2.195, "share_of_its_oxygens_on_Si": 0.83, "share_of_its_oxygens_on_Hf": 0.25}}, "Si_O_Si_bridges": 39, "oxygens_on_one_Si": 18, "O_O_bonds": 0}, "structure_from_the_learned_potentials": {"cell_angstrom": [10.5, 10.5, 29.0], "elements": "O O O O O Si O Si O O O O Si O Si O Si O Si O O O O Si O Si Si Si O Si O O O Si O Si Si O Si Si O O Si O O Si O Si O O O O O O O Si Si O O O O Si O O O O O O Si O O Si O Hf O O O O Hf Hf O O Hf O O Hf O O Hf O Hf O O O O O Hf O Hf O O O O O O O Hf O O O Hf Hf Hf O O Hf O Hf Hf O O O Hf Hf Hf O O O O O O Hf Hf Hf O O Hf O O O O O O Hf O Sn Ga O Ga Ga O Ga Ga O O O O O Sn Ga O O O O O", "tags": "000101110101011001100000000101101110000000101101110011000101111110111101122221211211221121212222121122221221211221121212221111222112111211111212111111111111111111111", "positions_angstrom": [[1.98, 3.914, 8.016], [7.871, 2.614, 8.134], [5.545, 5.747, 6.638], [9.812, 5.601, 12.114], [4.013, 0.08, 6.058], [1.108, 1.766, 12.254], [3.566, 4.475, 10.654], [2.186, 4.615, 11.416], [9.98, 6.447, 5.256], [7.618, 1.283, 15.592], [4.756, 4.007, 8.406], [6.175, 8.811, 13.564], [0.583, 4.335, 8.746], [7.176, 2.604, 12.997], [4.326, 8.753, 9.484], [0.914, 9.46, 8.996], [7.845, 2.907, 6.519], [1.811, 3.241, 12.126], [2.057, 0.092, 9.646], [8.814, 4.104, 5.998], [8.344, 1.584, 5.684], [6.611, 7.559, 8.315], [1.002, 4.284, 5.602], [5.262, 9.753, 6.674], [1.362, 9.98, 6.482], [8.335, 0.04, 6.206], [10.143, 5.045, 6.097], [7.774, 9.088, 13.483], [5.351, 8.254, 6.051], [2.284, 7.339, 13.321], [1.388, 1.024, 10.761], [2.798, 0.661, 8.31], [7.986, 6.829, 10.44], [7.003, 4.148, 13.546], [1.771, 0.874, 13.43], [9.176, 7.733, 5.895], [5.084, 4.227, 6.836], [10.095, 8.07, 7.192], [2.203, 3.553, 6.428], [0.196, 9.522, 7.547], [6.27, 3.27, 6.268], [4.989, 9.603, 8.261], [5.042, 4.393, 15.578], [9.394, 0.018, 7.461], [8.202, 1.633, 10.466], [5.005, 4.244, 9.978], [2.123, 1.965, 6.123], [3.495, 6.861, 16.035], [7.281, 5.19, 12.366], [5.778, 3.063, 10.649], [6.756, 10.362, 6.545], [8.835, 9.25, 5.277], [4.575, 10.38, 14.561], [5.538, 8.248, 10.47], [10.26, 2.956, 8.919], [2.582, 0.539, 6.71], [6.294, 7.138, 6.768], [3.364, 7.513, 9.068], [7.734, 7.048, 6.087], [3.404, 8.327, 12.73], [8.539, 4.305, 10.166], [8.446, 5.484, 11.278], [5.763, 5.663, 10.023], [2.327, 5.908, 12.4], [3.216, 9.678, 10.318], [10.331, 5.324, 7.699], [5.494, 4.493, 14.02], [1.101, 5.008, 10.16], [8.695, 2.814, 9.52], [3.73, 5.245, 16.005], [3.7, 4.014, 6.02], [6.499, 7.059, 9.86], [7.055, 2.27, 18.113], [1.822, 7.368, 22.216], [5.32, 0.685, 23.744], [0.072, 0.999, 21.917], [5.319, 3.492, 23.681], [0.21, 1.584, 18.138], [8.823, 2.118, 22.211], [5.391, 1.128, 18.707], [8.84, 7.572, 20.099], [1.82, 0.686, 23.739], [3.372, 3.79, 19.563], [1.605, 9.417, 18.606], [5.324, 8.746, 23.69], [5.323, 7.369, 22.22], [4.57, 5.144, 18.913], [8.771, 9.886, 17.616], [3.573, 10.034, 23.315], [1.752, 7.243, 20.131], [0.074, 10.036, 23.313], [8.088, 4.144, 14.782], [3.572, 1.0, 21.924], [8.822, 5.933, 23.741], [5.317, 5.932, 23.743], [7.076, 8.777, 21.738], [2.073, 0.805, 18.389], [0.072, 6.252, 21.921], [8.774, 1.404, 17.18], [5.328, 7.671, 19.97], [1.82, 5.932, 23.737], [3.572, 6.252, 21.921], [1.818, 3.493, 23.676], [7.071, 6.253, 21.928], [1.466, 4.671, 19.21], [3.565, 3.522, 21.726], [0.069, 4.782, 23.306], [3.347, 7.395, 17.565], [0.072, 8.773, 21.735], [7.959, 8.963, 15.168], [0.046, 3.187, 19.436], [3.568, 4.782, 23.307], [5.321, 2.118, 22.214], [9.333, 4.804, 19.891], [3.827, 10.369, 19.251], [7.073, 10.035, 23.319], [5.413, 2.673, 20.115], [1.821, 2.117, 22.208], [7.101, 8.542, 19.494], [1.825, 8.744, 23.685], [8.82, 3.494, 23.68], [0.067, 3.523, 21.723], [9.526, 8.437, 16.442], [5.933, 9.156, 15.702], [10.441, 6.396, 19.505], [9.794, 6.731, 17.658], [7.07, 3.526, 21.728], [7.072, 1.003, 21.93], [8.824, 8.745, 23.693], [4.815, 7.602, 15.495], [10.064, 2.079, 12.551], [7.07, 4.783, 23.312], [7.378, 3.647, 19.578], [3.185, 8.422, 19.305], [6.663, 10.387, 19.521], [8.827, 0.686, 23.741], [8.407, 5.166, 16.567], [1.8, 2.185, 20.088], [7.349, 5.372, 18.513], [8.562, 7.963, 12.743], [5.287, 0.173, 16.919], [3.58, 8.776, 21.734], [9.248, 3.623, 17.496], [8.823, 7.372, 22.221], [2.441, 0.862, 16.333], [8.724, 1.663, 13.969], [4.68, 9.685, 12.811], [8.129, 0.055, 12.968], [6.597, 1.621, 11.406], [5.748, 6.213, 18.03], [5.302, 0.403, 11.657], [4.175, 1.2, 15.739], [9.797, 6.86, 13.447], [0.793, 7.852, 13.058], [4.806, 2.852, 15.874], [6.242, 5.197, 16.393], [10.126, 1.531, 15.444], [9.302, 6.581, 15.242], [1.629, 7.457, 10.252], [1.108, 0.457, 15.089], [6.531, 7.917, 17.574], [0.459, 9.327, 15.596], [2.34, 7.074, 14.93], [3.606, 2.305, 18.267], [8.804, 2.288, 20.101]]}, "structure_after_r2SCAN": {"cell_angstrom": [10.5, 10.5, 29.0], "elements": "O O O O O Si O Si O O O O Si O Si O Si O Si O O O O Si O Si Si Si O Si O O O Si O Si Si O Si Si O O Si O O Si O Si O O O O O O O Si Si O O O O Si O O O O O O Si O O Si O Hf O O O O Hf Hf O O Hf O O Hf O O Hf O Hf O O O O O Hf O Hf O O O O O O O Hf O O O Hf Hf Hf O O Hf O Hf Hf O O O Hf Hf Hf O O O O O O Hf Hf Hf O O Hf O O O O O O Hf O Sn Ga O Ga Ga O Ga Ga O O O O O Sn Ga O O O O O", "tags": "000101110101011001100000000101101110000000101101110011000101111110111101122221211211221121212222121122221221211221121212221111222112111211111212111111111111111111111", "positions_angstrom": [[1.98, 3.914, 8.016], [7.871, 2.614, 8.134], [5.545, 5.747, 6.638], [9.945, 5.733, 11.91], [4.013, 0.08, 6.058], [1.099, 1.762, 12.202], [3.67, 4.201, 10.672], [2.294, 4.523, 11.352], [9.98, 6.447, 5.256], [7.75, 1.144, 15.608], [4.756, 4.007, 8.406], [6.46, 8.679, 13.331], [0.583, 4.335, 8.746], [7.183, 2.578, 12.933], [4.299, 8.794, 9.493], [0.914, 9.46, 8.996], [7.845, 2.907, 6.519], [1.816, 3.231, 12.134], [2.035, 0.102, 9.63], [8.814, 4.104, 5.998], [8.344, 1.584, 5.684], [6.611, 7.559, 8.315], [1.002, 4.284, 5.602], [5.262, 9.753, 6.674], [1.362, 9.98, 6.482], [8.335, 0.04, 6.206], [10.143, 5.045, 6.097], [8.011, 9.168, 13.326], [5.351, 8.254, 6.051], [2.574, 7.242, 13.216], [1.344, 1.069, 10.696], [2.798, 0.661, 8.31], [7.967, 6.886, 10.44], [7.129, 4.119, 13.456], [1.775, 0.79, 13.297], [9.176, 7.733, 5.895], [5.084, 4.227, 6.836], [10.095, 8.07, 7.192], [2.203, 3.553, 6.428], [0.196, 9.522, 7.547], [6.27, 3.27, 6.268], [4.989, 9.603, 8.261], [5.259, 4.249, 15.515], [9.394, 0.018, 7.461], [8.357, 1.623, 10.452], [5.102, 4.19, 9.954], [2.123, 1.965, 6.123], [3.805, 6.703, 15.866], [7.466, 5.223, 12.366], [6.008, 3.058, 10.549], [6.756, 10.362, 6.545], [8.835, 9.25, 5.277], [4.786, 10.237, 14.321], [5.522, 8.271, 10.462], [10.26, 2.956, 8.919], [2.582, 0.539, 6.71], [6.294, 7.138, 6.768], [3.32, 7.51, 9.176], [7.734, 7.048, 6.087], [3.68, 8.187, 12.584], [8.57, 4.354, 10.093], [8.521, 5.539, 11.186], [5.731, 5.678, 10.078], [2.517, 5.85, 12.269], [3.202, 9.719, 10.337], [10.331, 5.324, 7.699], [5.653, 4.516, 13.96], [1.217, 5.032, 10.126], [8.713, 2.834, 9.488], [3.922, 5.078, 15.914], [3.7, 4.014, 6.02], [6.478, 7.068, 9.851], [7.221, 2.249, 17.869], [2.08, 7.308, 21.936], [5.578, 0.625, 23.464], [0.33, 0.938, 21.638], [5.577, 3.432, 23.402], [0.412, 1.443, 17.971], [9.081, 2.058, 21.932], [5.568, 1.066, 18.423], [9.152, 7.523, 19.826], [2.078, 0.625, 23.459], [3.615, 3.697, 19.318], [1.93, 9.296, 18.236], [5.581, 8.685, 23.41], [5.581, 7.309, 21.941], [4.918, 4.994, 18.788], [8.946, 9.684, 17.629], [3.831, 9.973, 23.036], [2.02, 7.204, 19.85], [0.332, 9.975, 23.034], [8.286, 3.955, 14.644], [3.829, 0.939, 21.644], [9.08, 5.872, 23.462], [5.575, 5.871, 23.464], [7.334, 8.717, 21.459], [2.303, 0.724, 18.15], [0.33, 6.191, 21.642], [8.958, 1.262, 17.209], [5.68, 7.603, 19.572], [2.078, 5.871, 23.457], [3.829, 6.192, 21.642], [2.076, 3.432, 23.397], [7.329, 6.193, 21.649], [1.689, 4.611, 18.969], [3.823, 3.461, 21.447], [0.327, 4.721, 23.026], [3.83, 7.259, 17.405], [0.329, 8.712, 21.456], [8.176, 9.0, 14.999], [0.278, 3.12, 19.197], [3.826, 4.722, 23.028], [5.578, 2.057, 21.935], [9.544, 4.732, 19.674], [4.033, 10.354, 19.089], [7.331, 9.975, 23.04], [5.622, 2.569, 19.858], [2.078, 2.057, 21.928], [7.526, 8.617, 19.145], [2.083, 8.683, 23.405], [9.078, 3.433, 23.4], [0.325, 3.463, 21.443], [9.65, 8.307, 16.28], [6.13, 9.009, 15.487], [10.727, 6.308, 19.269], [10.025, 6.574, 17.414], [7.328, 3.466, 21.449], [7.33, 0.942, 21.65], [9.081, 8.684, 23.414], [5.099, 7.392, 15.219], [10.095, 2.153, 12.581], [7.328, 4.722, 23.033], [7.544, 3.592, 19.35], [3.476, 8.397, 19.091], [6.879, 10.394, 19.255], [9.084, 0.626, 23.461], [8.608, 5.088, 16.434], [2.046, 2.122, 19.821], [7.606, 5.38, 18.351], [9.007, 8.245, 12.552], [5.389, -0.023, 16.703], [3.838, 8.715, 21.454], [9.454, 3.532, 17.329], [9.081, 7.311, 21.942], [2.596, 0.784, 16.088], [8.761, 1.758, 13.983], [4.948, 9.524, 12.595], [8.13, 0.196, 12.902], [6.754, 1.58, 11.345], [5.938, 6.322, 18.044], [5.454, 0.339, 11.472], [4.338, 1.048, 15.492], [9.994, 6.934, 13.284], [1.099, 7.813, 12.849], [5.08, 2.673, 15.66], [6.474, 5.028, 16.327], [10.186, 1.356, 15.409], [9.401, 6.542, 15.009], [1.607, 7.412, 10.356], [1.186, 0.337, 14.955], [6.904, 7.858, 17.265], [0.584, 9.174, 15.416], [2.585, 6.966, 14.818], [3.808, 2.244, 17.972], [9.005, 2.205, 19.783]]}, "run_times": ["melt and quench of 2 cells with the learned potential PET-MAD, 64 runs (165 atoms): 4,170 to 7,216 s each on 4 vCPUs (AMD EPYC).", "r²SCAN relaxation, 128 runs (165 atoms): 129 to 1,462 s each on 16 vCPUs (AMD EPYC, Intel Xeon).", "HSE06 single point, 4 runs (165 atoms): 573 to 1,313 s each on 16 vCPUs (AMD EPYC, Intel Xeon)."]}